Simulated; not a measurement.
{"formula": "RuPt", "space_group": "Pmmn", "property": "Bader charges", "method": {"name": "r²SCAN, with Bader's analysis of the density", "program": "our DFT code", "known_error": "In our tests on over 100 crystals, our DFT code's and VASP's mean charges of an element differed by 0.01 e in the median, and by about 0.3 e at most, in perchlorates, where our DFT code's match a calculation with all the electrons."}, "notes": ["A Bader charge is not an oxidation state: in a salt it's usually smaller, and in an alloy it also counts how the atoms share the space.", "Our own script averages the atoms' charges, and gives any maximum of the density on a bond between two like atoms of a non-metal or metalloid to those atoms.", "Electrons between the atoms, as in an electride, count as an atom's unless the density has a maximum there.", "The values leave out spin–orbit coupling."], "caution": "The crystal's structure or ground state is in some doubt; see the notes after the results.", "structure": {"origin_choice": 2, "cell": {"a": 2.722, "b": 3.83, "c": 5.517}, "sites": [["Ru", "2a", 0.25, 0.25, 0.1114], ["Pt", "2a", 0.25, 0.25, 0.6312]], "relaxed_in": "r²SCAN", "starting_structure": "a calculated one from the Alexandria database"}, "values": {"mean_charges_e": {"Ru": 0.27, "Pt": -0.27}, "mean_basin_volumes_Å3": {"Ru": 13.2, "Pt": 15.5}}, "ground_state": {"method": "r²SCAN", "program": "our DFT code", "energy_above_hull_meV_per_atom": 34, "magnetic_order": "none"}, "notes_on_the_results": {"notes": ["The remaining notes are on the crystal's structure and ground state.", "The crystal lies 34 meV per atom above another structure of this formula, one from Alexandria in space group P4/nmm."]}, "run_times": {"this_property": ["Our DFT code, r²SCAN single point with Bader charges (4 atoms, 3,456 k-points): 45 s on 4 vCPUs (Intel Xeon)."]}}